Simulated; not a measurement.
{"material": "Pd(001) on LaGaO₃(100) (orthorhombic perovskite structure)", "family": "metal films on oxides and halides", "design": {"metal": "Pd(001)", "substrate": "LaGaO3(100)"}, "interface": "Pd(001) on LaGaO₃(100) (orthorhombic perovskite structure)", "metal_structure": "fcc", "model": "A clean film on a clean face, at 0 K. It is strained to a common cell with at least six of its atoms to a layer, and never to a smaller one or a multiple of that, even where the two lattices match, so it usually meets the face at many different sites. The work of adhesion is the work to part them, or twice the metal's surface energy if that is less. The contact angle follows from it by the Young–Dupré equation.", "method": "r²SCAN+rVV10 with PAW at 450 eV, in the DFT code. The learned potential PET-MAD searched for the face's reconstruction and the film's placing, and DFT relaxed the lowest that it found, with the ceramic's lower half held and the film's outer layers rigid. There is no dipole correction. Each material's crystal and surface energy, and an insulator's band edges, were calculated once beforehand, and aren't among this design's timed runs.", "check_against_measurements": {"summary": "The work of adhesion was compared with published wetting, mostly read at second hand (Harding 1970, Ogino 1973, Li 1992, Gladkikh 2015, and others). Nearly all is of liquid drops, whose works were divided by 0.78, the median ratio of the liquids' measured tensions to the calculated surface energies. On 46 pairs, changes were 0.73 J/m² off, against 0.84 for predicting none, but changes of substrate alone were no better than predicting none, and Fe, Co and Ni on silica came out about 1 J/m² too low. So the least change is supported only for a change of metal. A single contact angle, fitted to all pairs, does better, at 0.60. Pairs that reacted in the laboratory were left out, though some are allowed here, such as Ti on MgO. The angle was not scored, and the height and the barrier are unchecked. Three pairs that were found later, on Y₂O₃ and BaTiO₃, were missed by 0.4 to 0.6 J/m², and leave those figures nearly as they are. Only 16 of the listed crystals were compared, so the rest are unchecked, as are films of Sb, Bi and compounds.", "properties": {"work of adhesion": {"bar": "missed, with an error in a change of 0.73 J/m² where at most 0.45 was allowed, and 73% of signs right where 80% were needed", "least_change_taken_as_resolved": "0.8 J/m²"}}, "failed": {"a work of adhesion's change between two substrates": "an error in a change of 0.68 J/m², against a bar of 0.45 and 0.60 for predicting no change"}}, "known_limit": "The work to part is the strained film's, while the metal's surface energy is the unstrained one. The contact angle, the cap on the work of adhesion and any interface energy therefore mix the two, and may be biased where the strain changes the film's area by over 5%, as it does in this cell. The size of that bias wasn't calculated.", "work_of_adhesion_J_per_m2": 1.51, "work_to_part_J_per_m2": 1.51, "work_to_part_before_sides_relax_J_per_m2": 1.84, "work_to_part_by_PET_MAD_J_per_m2": 1.1, "given_back_as_sides_relax_J_per_m2": {"film": 0.07, "ceramic": 0.26}, "contact_angle_degrees": 106, "metal_surface_energy_J_per_m2": 2.1, "ceramic_surface_energy_mean_of_both_faces_J_per_m2": 1.59, "first_layer_above_highest_ceramic_atom_angstrom": 1.69, "first_layer_to_nearest_ceramic_atom": {"Pd–O": {"least_angstrom": 2.01, "mean_angstrom": 2.65, "film_atoms": 6, "film_atoms_near_the_least": 3, "near_means_within_angstrom": 0.35}, "Pd–La": {"least_angstrom": 3.13, "mean_angstrom": 3.34, "film_atoms": 6, "film_atoms_near_the_least": 5, "near_means_within_angstrom": 0.35}, "Pd–Ga": {"least_angstrom": 2.68, "mean_angstrom": 3.36, "film_atoms": 6, "film_atoms_near_the_least": 1, "near_means_within_angstrom": 0.35}}, "in_the_top_angstrom_of_a_cell_of_the_bare_face": "3 O and 1 La", "area_angstrom2": 42.7, "film_principal_strains": [0.0007, -0.0606], "angle_as_laid_between_film_shortest_in_plane_bond_and_face_shortest_repeat_degrees": 0.0, "k_mesh": [5, 3, 1], "electron_barrier_with_HSE06_edges_eV": 2.64, "ceramic_HSE06_gap_on_its_mesh_eV": 5.53, "barrier_range_over_the_middle_atoms_eV": 0.36, "barrier_definition": "The bulk's HSE06 conduction edge, lined up on the electrostatic potential at the slab's middle atoms, less the slab's r²SCAN+rVV10 Fermi level. The range is the span of those atoms' line-ups. That span is between single sites of a thin, relaxed slab, and isn't the mean's error. In 173 test designs the innermost atoms alone moved the mean by at most about 0.25 eV.", "bulk_HSE06_and_r2SCAN_edges_seconds_on_16_CPUs": 175, "crystals": ["LaGaO₃ is indexed in Pnma, with a = 5.481 Å, b = 7.755 Å, c = 5.508 Å, as DFT relaxed it. It started from the Crystallography Open Database's entry 1526869, which PET-MAD relaxed first."], "structure_relaxed_by_PET_MAD": {"cell_angstrom": [[0.0, 5.508, 0.0], [-7.755, 0.0, 0.0], [0.0, 0.0, 29.215]], "elements": ["O", "O", "La", "O", "Ga", "Ga", "O", "La", "O", "O", "O", "O", "La", "O", "Ga", "Ga", "O", "La", "O", "O", "O", "O", "La", "O", "Ga", "Ga", "O", "La", "O", "O", "O", "O", "La", "O", "Ga", "Ga", "O", "La", "O", "O", "Pd", "Pd", "Pd", "Pd", "Pd", "Pd", "Pd", "Pd", "Pd", "Pd", "Pd", "Pd", "Pd", "Pd", "Pd", "Pd", "Pd", "Pd", "Pd", "Pd", "Pd", "Pd", "Pd", "Pd"], "positions_angstrom": [[-3.956, 1.738, 5.5], [-7.678, 1.739, 5.5], [-1.939, 2.637, 6.322], [-5.818, 5.125, 6.349], [-7.688, 0.156, 6.534], [-3.948, 0.156, 6.534], [-1.939, 0.157, 6.51], [-5.817, 2.717, 6.552], [-3.663, 3.988, 7.59], [-0.216, 3.988, 7.591], [-4.142, 1.181, 8.124], [-7.49, 1.181, 8.124], [-1.939, 5.438, 9.069], [-5.817, 3.125, 9.191], [-7.738, 2.772, 9.205], [-3.896, 2.772, 9.205], [-1.939, 2.422, 9.18], [-5.817, 0.006, 9.418], [-3.596, 4.251, 10.479], [-0.282, 4.251, 10.479], [-4.12, 1.529, 10.811], [-7.506, 1.536, 10.81], [-1.947, 2.765, 11.847], [-5.821, 5.178, 11.974], [-0.013, 0.007, 12.0], [-3.87, -0.011, 12.022], [-1.942, 0.335, 12.059], [-5.794, 2.709, 12.153], [-3.65, 3.897, 13.145], [-0.242, 3.974, 13.179], [-4.105, 1.169, 13.641], [-7.542, 1.191, 13.646], [-1.935, 5.496, 14.614], [-5.836, 2.973, 14.639], [-0.046, 2.828, 14.711], [-3.85, 2.785, 14.787], [-1.931, 2.396, 14.718], [-5.834, 5.47, 14.897], [-3.775, 4.498, 15.658], [-0.137, 4.329, 15.903], [-4.042, 1.98, 17.364], [-1.488, 1.29, 17.647], [-6.579, 1.279, 17.621], [-4.016, 4.788, 17.622], [-1.473, 4.02, 17.649], [-6.554, 3.997, 17.647], [-5.319, 2.887, 19.68], [-2.745, 2.919, 19.671], [-0.155, 2.714, 19.718], [-5.311, 0.133, 19.733], [-2.729, 0.167, 19.755], [-0.144, -0.027, 19.682], [-4.032, 1.476, 21.769], [-1.447, 1.476, 21.769], [-6.618, 1.476, 21.769], [-4.032, 4.23, 21.769], [-1.447, 4.23, 21.769], [-6.618, 4.23, 21.769], [-5.325, 2.853, 23.715], [-2.74, 2.853, 23.715], [-0.155, 2.853, 23.715], [-5.325, 0.099, 23.715], [-2.74, 0.099, 23.715], [-0.155, 0.099, 23.715]]}, "structure_relaxed_by_DFT": {"cell_angstrom": [[0.0, 5.508, 0.0], [-7.755, 0.0, 0.0], [0.0, 0.0, 29.215]], "elements": ["O", "O", "La", "O", "Ga", "Ga", "O", "La", "O", "O", "O", "O", "La", "O", "Ga", "Ga", "O", "La", "O", "O", "O", "O", "La", "O", "Ga", "Ga", "O", "La", "O", "O", "O", "O", "La", "O", "Ga", "Ga", "O", "La", "O", "O", "Pd", "Pd", "Pd", "Pd", "Pd", "Pd", "Pd", "Pd", "Pd", "Pd", "Pd", "Pd", "Pd", "Pd", "Pd", "Pd", "Pd", "Pd", "Pd", "Pd", "Pd", "Pd", "Pd", "Pd"], "positions_angstrom": [[-3.956, 1.738, 5.5], [-7.678, 1.739, 5.5], [-1.939, 2.637, 6.322], [-5.818, 5.125, 6.349], [-7.688, 0.156, 6.534], [-3.948, 0.156, 6.534], [-1.939, 0.157, 6.51], [-5.817, 2.717, 6.552], [-3.663, 3.988, 7.59], [-0.216, 3.988, 7.591], [-4.142, 1.181, 8.124], [-7.49, 1.181, 8.124], [-1.939, 5.438, 9.069], [-5.817, 3.125, 9.191], [-7.738, 2.772, 9.205], [-3.896, 2.772, 9.205], [-1.939, 2.422, 9.18], [-5.817, 0.006, 9.418], [-3.596, 4.251, 10.479], [-0.282, 4.251, 10.479], [-4.126, 1.526, 10.806], [-7.501, 1.531, 10.804], [-1.944, 2.761, 11.844], [-5.82, 5.172, 11.966], [-0.012, 0.005, 11.998], [-3.867, -0.014, 12.014], [-1.94, 0.349, 12.046], [-5.798, 2.711, 12.143], [-3.642, 3.904, 13.128], [-0.253, 3.98, 13.169], [-4.118, 1.172, 13.629], [-7.525, 1.195, 13.632], [-1.928, 5.488, 14.61], [-5.84, 2.994, 14.616], [-0.042, 2.82, 14.698], [-3.847, 2.774, 14.766], [-1.925, 2.385, 14.686], [-5.831, 5.455, 14.874], [-3.767, 4.476, 15.63], [-0.144, 4.322, 15.874], [-4.048, 2.001, 17.325], [-1.485, 1.339, 17.628], [-6.587, 1.284, 17.603], [-4.034, 4.797, 17.596], [-1.485, 4.067, 17.631], [-6.564, 3.993, 17.626], [-5.316, 2.866, 19.653], [-2.747, 2.89, 19.647], [-0.154, 2.755, 19.685], [-5.317, 0.107, 19.704], [-2.728, 0.134, 19.715], [-0.147, 0.011, 19.661], [-4.027, 1.466, 21.715], [-1.441, 1.466, 21.715], [-6.612, 1.466, 21.715], [-4.027, 4.219, 21.715], [-1.441, 4.219, 21.715], [-6.612, 4.219, 21.715], [-5.319, 2.842, 23.661], [-2.734, 2.842, 23.661], [-0.149, 2.842, 23.661], [-5.319, 0.089, 23.661], [-2.734, 0.089, 23.661], [-0.149, 0.089, 23.661]]}, "run_times": ["search of a film's placings with PET-MAD (64 atoms): 65 s on 16 vCPUs (AMD EPYC).", "r²SCAN+rVV10 relaxation of a slab, 5 runs (24 to 64 atoms): 33 to 240 s each on 16 vCPUs (AMD EPYC, Intel Xeon).", "r²SCAN+rVV10 levels of a slab (64 atoms): 56 s on 16 vCPUs (AMD EPYC)."]}